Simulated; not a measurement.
{"formula": "Ca3Si2O7", "space_group": "P2_1/c", "property": "vacancy", "of": {"defect": "O vacancy", "site": ["O", "4e", 0.21, 0.6543, 0.2029], "charge": 0}, "method": {"name": "r²SCAN supercell, relaxed in a fixed cell", "program": "dft", "known_error": "In 25 pure metals the vacancy's energy was 0.3 eV from the measured one on average and up to 1.1 eV off, and O's in twelve oxides 0.8 eV and up to 1.9; no alloy or metallic compound was checked, and of magnetic compounds only two oxides, whose O vacancies were 0.3 and 0.9 eV too high."}, "notes": ["It is in a supercell of 96 atoms that repeats every 10.6 Å.", "In the compound the chemical potential of O is at most its element's, and wherever it is lower, the vacancy costs less by as much.", "Only the neutral defect was calculated, though in a crystal with a gap a charged one may cost less.", "An element's sites are numbered in the order in which the structure lists them.", "The remaining notes are on the crystal's structure and ground state.", "The gap in r²SCAN is typically 20 to 30% too narrow, by our tests."], "structure": {"cell": {"a": 7.858, "b": 8.89, "c": 10.559, "beta": 119.5}, "sites": [["Ca", "4e", 0.2094, 0.0751, 0.1684], ["Ca", "4e", 0.2849, 0.093, 0.8412], ["Ca", "4e", 0.2896, 0.5587, 0.0089], ["Si", "4e", 0.016, 0.2155, 0.4102], ["Si", "4e", 0.4325, 0.734, 0.296], ["O", "4e", 0.0266, 0.1036, 0.9015], ["O", "4e", 0.0671, 0.1629, 0.5729], ["O", "4e", 0.1567, 0.1415, 0.3568], ["O", "4e", 0.21, 0.6543, 0.2029], ["O", "4e", 0.4214, 0.602, 0.8571], ["O", "4e", 0.451, 0.1021, 0.089], ["O", "4e", 0.4924, 0.2392, 0.3217]], "relaxed_in": "r²SCAN", "starting_structure": "a measured one from the Crystallography Open Database"}, "values": {"formation_energy_with_its_atom_put_in_its_element_eV": 5.78, "the_same_with_no_atom_moved_eV": 6.68, "element_as": "O₂ molecules", "change_of_net_moment_muB": 0.0}, "ground_state": {"method": "r²SCAN", "program": "dft", "energy_above_hull_meV_per_atom": 5, "magnetic_order": "none"}, "notes_on_the_results": {"notes": ["Of the sites that DFT relaxed, the cheapest is O4.", "Relaxing moves the nearest atoms: 2 Si by 0.25 Å inwards on average. The distances that shorten by 0.4 Å or more, to under 3.6 Å, are 1 Si–Si from 3.10 to 2.48 Å, 1 Ca–O from 3.69 to 3.26 Å, 1 O–Si from 3.99 to 3.48 Å and 2 O–Si from 4.17 to 3.54 Å.", "The crystal's gap in r²SCAN is 5.09 eV, and the vacancy leaves 2.0 electrons in it, about 1.0 eV above the valence band.", "A learned potential (PET-OMat) gave DFT its first guesses, and found no other low minimum by pushing the atoms around this vacancy. From the undistorted crystal, DFT reached the same energy. Also relaxed: O6, 0.22 eV higher (its largest move is Si's 0.23 Å and its highest filled level lies about 2.0 eV above the valence band); O1, 0.32 eV higher (its largest move is Si's 0.20 Å and its highest filled level lies about 2.0 eV above the valence band); O7, 0.34 eV higher (its largest move is Si's 0.22 Å and its highest filled level lies about 2.0 eV above the valence band); O3, 0.34 eV higher; O2, 0.35 eV higher; O5, 0.41 eV higher."]}, "run_times": {"this_property": ["The learned potential PET-OMat, relaxations of a supercell with a vacancy (95 atoms, 7 defect positions): 2.1 min on 16 vCPUs (Intel Xeon).", "r²SCAN relaxation in a fixed cell, 9 runs (9 k-points): from 52 s (95 atoms, 5 steps) to 76 s (95 atoms, 7 steps) on 16 vCPUs (AMD EPYC), summing to 9.1 min.", "r²SCAN single point, 26 runs: from 11 s (48 atoms, 18 k-points) to 95 s (95 atoms, 9 k-points, spin-polarised) on 16 vCPUs (AMD EPYC), summing to 25 min.", "Together these used 9.7 vCPU-hours.", "Its runs, timed or not, include those on the perfect crystal, but not any shared ones behind its element's energy."]}}